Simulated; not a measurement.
{"material": "amorphous Hf₆₃Si₃₇ oxide", "nominal_atomic_percent": {"Hf": 21.0, "O": 66.67, "Si": 12.33}, "how_its_cells_were_made": "The learned potential PET-MAD-S 1.6 cooled 6 melts of about 100 atoms (starting temperature 4000 to 4500 K) at 87 to 99 K/ps, with its pressure corrected to DFT's, to 45% of their starting temperature, and then to 300 K in a few ps. VASP, in r²SCAN+rVV10 without spin, then relaxed each glass's atoms and volume at 0 K. Springs kept the hot anions from pairing. So fast a quench leaves more disorder than a real glass has, and the composition may really crystallise or unmix.", "cell": "Number 1 of 6. One cell's values scatter about the glass's.", "atoms_in_the_cell": {"Hf": 21, "O": 66, "Si": 12}, "structure": {"method": "A learned potential's quench, last relaxed in r²SCAN+rVV10 by our DFT code.", "cubic_cell_side_angstrom": 10.902, "positions_angstrom": {"Hf": [[8.74, 5.43, 9.81], [4.59, 1.09, 3.54], [1.55, 6.69, 4.99], [10.42, 6.89, 7.46], [5.91, 3.9, 10.73], [0.81, 3.93, 7.46], [6.06, 10.11, 6.39], [8.15, 5.24, 5.01], [2.93, 0.53, 0.29], [7.61, 6.41, 2.11], [7.4, 9.92, 1.9], [8.57, 1.98, 0.89], [0.55, 9.94, 8.12], [8.08, 8.74, 8.94], [10.25, 8.24, 0.36], [3.31, 8.35, 7.63], [6.26, 6.11, 7.55], [10.12, 2.47, 4.03], [6.58, 2.85, 7.64], [3.5, 0.89, 6.67], [8.72, 8.46, 5.44]], "O": [[4.41, 10.81, 5.13], [5.52, 1.31, 6.95], [8.17, 2.35, 2.97], [5.99, 10.85, 2.8], [10.25, 2.78, 1.87], [10.63, 7.87, 5.3], [4.07, 3.87, 9.95], [8.14, 3.88, 0.19], [6.11, 2.87, 1.53], [0.45, 3.0, 9.12], [0.07, 9.43, 9.96], [3.45, 7.57, 5.45], [4.79, 6.9, 3.23], [3.16, 2.12, 4.93], [10.41, 0.52, 7.34], [0.92, 4.72, 1.08], [2.17, 10.36, 7.02], [2.52, 4.85, 4.81], [9.73, 4.41, 4.29], [7.0, 8.39, 7.15], [4.92, 4.29, 7.52], [5.89, 8.74, 4.88], [10.01, 4.96, 8.29], [5.88, 6.24, 5.53], [5.83, 5.67, 1.04], [2.78, 8.69, 9.52], [7.08, 4.72, 3.27], [0.53, 5.59, 6.28], [8.11, 10.55, 6.16], [7.37, 6.89, 9.23], [1.51, 0.57, 9.54], [10.81, 0.5, 3.79], [3.28, 5.52, 1.65], [1.41, 2.15, 0.5], [2.45, 9.7, 1.01], [1.25, 6.56, 3.05], [4.51, 9.92, 7.56], [6.92, 4.57, 9.04], [3.44, 1.31, 1.97], [6.73, 8.07, 1.83], [6.19, 2.13, 9.61], [8.71, 9.58, 3.66], [9.88, 1.37, 10.44], [7.31, 4.28, 6.49], [8.22, 7.0, 3.93], [1.44, 3.07, 3.14], [9.85, 7.18, 9.44], [8.18, 1.74, 7.9], [2.91, 2.59, 7.75], [8.62, 6.59, 6.49], [0.81, 2.93, 5.6], [9.14, 0.2, 1.82], [7.11, 0.51, 0.41], [9.11, 6.39, 0.83], [9.62, 8.87, 7.53], [6.84, 10.38, 8.92], [4.14, 7.73, 0.7], [8.43, 9.05, 0.05], [10.73, 9.09, 2.12], [1.28, 7.95, 7.45], [1.52, 7.24, 0.53], [5.74, 2.6, 4.12], [2.33, 4.99, 8.18], [4.63, 0.2, 10.31], [9.03, 1.98, 5.53], [4.62, 6.98, 8.06]], "Si": [[8.97, 0.94, 6.75], [6.17, 0.52, 9.97], [2.74, 8.36, 0.17], [4.57, 6.52, 1.68], [0.47, 1.72, 10.02], [2.11, 3.32, 4.65], [10.04, 10.3, 2.93], [5.01, 7.38, 4.77], [3.58, 3.97, 8.38], [0.87, 3.21, 1.63], [6.75, 3.13, 3.01], [1.74, 6.0, 1.64]]}}, "density": {"method": "The volume that VASP's r²SCAN+rVV10 gave after the learned potential's quench.", "known_error": "It was 4% from the measured density (root mean square) in 45 oxide glasses and dense films.", "g_per_cm3": 6.59}, "thermal_conductivity": {"method": "Calculated by the harmonic theory of Allen and Feldman, in r²SCAN+rVV10 without spin, by our plane-wave PAW DFT code. That relaxed the cell's atoms again at its volume, to 0.003 eV/Å, and found its force constants by perturbation theory, at 500 eV and Γ. They were interpolated to 4×4×4 wavevectors, with the long-ranged forces of the Born charges. A mode's diffusivity sums its couplings to the others by the heat flux, and we gave that sum's delta function a Gaussian's standard deviation of 1.3 meV, which is four spacings of the lower half of the modes. The modes have Bose–Einstein statistics, and the structure is frozen at every temperature. Anharmonicity, the long free paths of sound waves, any electrons' heat and a film's interfaces are left out.", "known_error": "It usually reads low, and it failed its check on films. For about 55 bulk oxide glasses at room temperature, it gave a median 0.8 of the measured value, and 0.65 to 1.1 for eight in ten. About a quarter of those were measured as diffusivities, which we multiplied by our own heat capacities. For 19 oxide and nitride films the median was 0.8 too, but that range was 0.5 to 1.6, and it predicted the changes between one laboratory's films no better than assuming none. In–Zn and In–Ga–Zn oxides read 0.45 to 0.75, and no oxide of Hf or Zr could be checked. Other temperatures are nearly unchecked, and the cold values can be much lower still, as Si₃N₄'s was at 100 K.", "at_300_k_w_per_m_k": 0.626, "along_x_y_and_z_at_300_k_w_per_m_k": [0.612, 0.652, 0.613], "by_temperature_w_per_m_k": {"100 K": 0.332, "150 K": 0.442, "200 K": 0.522, "250 K": 0.581, "300 K": 0.626, "400 K": 0.685, "500 K": 0.721, "600 K": 0.744}}, "dielectric_response": {"method": "Perturbation theory in r²SCAN+rVV10 by our DFT code, on a shifted 2×2×2 mesh, with the ions' part from the harmonic modes at Γ. One soft mode can dominate that part in a cell.", "known_error": "These weren't themselves checked against measurements. In 356 oxide cells both constants were a median 2% above those of a method in VASP, whose static constant erred by about 25% against measured oxides. That one was 1.6 to 1.8 times too high for five of nine films with much La or Zr, and only 0.4 to 0.6 of the four highest measured constants, those of Nb₂O₅, SrTa₂O₆, LaLuO₃ and a bismuth borate.", "electronic_dielectric_constant": 3.45, "static_dielectric_constant": 12.0, "mean_born_charges_e": {"Hf": 4.75, "O": -2.15, "Si": 3.54}}, "run_times": ["r²SCAN+rVV10 relaxation, perturbation theory with a field and Allen–Feldman sums in our DFT code (99 atoms): 647 s on 16 vCPUs (AMD EPYC)."]}